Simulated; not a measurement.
{"formula": "Tl3Zn2VF9", "space_group": "P-3m1", "property": "electric field gradients and quadrupole couplings", "method": {"name": "r²SCAN+U (U = 1 eV on V)", "program": "dft", "known_error": "In our tests on 74 crystals, none a known magnet or with a U, 83 quadrupole couplings lay typically 10% from the measured ones, but small ones can be far off, and in four salts with nearly degenerate d orbitals Fe's Mössbauer splittings were mostly 1.6 to 3 times too large."}, "notes": ["The gradients are for atoms at rest. Vzz is the tensor's principal value of largest size. A coupling is the size of eQVzz/h, for the isotope's tabulated quadrupole moment Q (Stone, IAEA, INDC(NDS)-0833, 2021). A site's number counts its element's sites in the structure's order.", "Spin–orbit coupling is left out, which can move the gradients at and beside Tl. In our tests it moved some heavy elements' by next to nothing, and Bi's in Bi₂Se₃ by over half.", "We haven't compared a gradient at Tl1 and Tl2 with measurement, so the known error doesn't cover it.", "The gradients are those of the magnetic state, whose order, uneven filling of the orbitals or slight distortion can give a site a gradient or an asymmetry that the structure's symmetry forbids. Where it makes a site's atoms differ, the largest is given. An NQR line leaves out the hyperfine field of that order, which would split it.", "The remaining notes are on the crystal's structure and ground state.", "In our tests on five chlorides and bromides, the gap in r²SCAN with a U was up to 1.5 eV too narrow. We have tested no fluoride, whose gap may be several eV too narrow.", "With spin–orbit coupling a gap in r²SCAN+U is usually too narrow, so it needn't be nearer the real one than the gap without.", "r²SCAN+U can choose the wrong magnetic order, or give one to a crystal that really has none."], "caution": "The crystal's structure or ground state is in some doubt; see the notes after the results.", "structure": {"cell": {"a": 5.86, "c": 7.18}, "sites": [["Tl", "1a", 0, 0, 0], ["Tl", "2d", "1/3", "2/3", 0.3327], ["Zn", "2d", "1/3", "2/3", 0.8361], ["V", "1b", 0, 0, 0.5], ["F", "3e", 0.5, 0, 0], ["F", "6i", 0.1692, 0.8308, 0.6704]], "relaxed_in": "r²SCAN+U (U = 1 eV on V)", "starting_structure": "a calculated one from the Alexandria database"}, "values": {"sites": {"Tl1": {"Vzz_1e21_V_per_m2": 0.052, "asymmetry": 0.0}, "Tl2": {"Vzz_1e21_V_per_m2": 0.036, "asymmetry": 0.0}, "Zn": {"Vzz_1e21_V_per_m2": 0.05, "asymmetry": 0.0, "isotope": "67Zn", "quadrupole_coupling_size_MHz": 0.149, "highest_NQR_line_MHz": 0.045}, "V": {"Vzz_1e21_V_per_m2": -0.026, "asymmetry": 0.0, "Vzz_axis": "along c", "isotope": "51V", "quadrupole_coupling_size_MHz": 0.033, "highest_NQR_line_MHz": 0.007}, "F1": {"Vzz_1e21_V_per_m2": 9.3, "asymmetry": 0.01}, "F2": {"Vzz_1e21_V_per_m2": 8.19, "asymmetry": 0.01}}}, "ground_state": {"method": "r²SCAN+U", "program": "dft", "energy_above_hull_meV_per_atom": 1, "magnetic_order": "ferromagnetic", "kind_of_order_is_decided_in_this_method": false}, "notes_on_the_results": {"notes": ["By Löwdin's projections, V's d orbitals hold 3.47 electrons, and dxy + dx²−y² − (dxz + dyz)/2 − dz² is +0.01, with z along the axis of Vzz. These counts move charge from anions to cations, so they compare only between sites with like neighbours, and to about 0.03 electron. A positive imbalance makes Vzz more positive, but uneven p orbitals, which aren't counted, often outweigh it.", "The remaining notes are on the crystal's structure and ground state.", "The magnetic order is undecided, since the lowest states are too close to rank with confidence."]}, "run_times": {"this_property": ["r²SCAN+U single point with electric field gradients (15 atoms, 288 k-points, spin-polarised): 27 s on 16 vCPUs (Intel Xeon).", "r²SCAN+U single point (15 atoms, 288 k-points, spin-polarised): 35 s on 16 vCPUs (Intel Xeon).", "Together these used 17 vCPU-minutes."]}}